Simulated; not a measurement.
{"formula": "C16H10F4O2S2", "space_group": "C2/c", "property": "Bader charges", "method": {"name": "r²SCAN+rVV10, with Bader's analysis of the density", "program": "our DFT code", "known_error": "In our tests on over 100 crystals, our DFT code's and VASP's mean charges of an element differed by 0.01 e in the median, and by about 0.3 e at most, in perchlorates, where our DFT code's match a calculation with all the electrons."}, "notes": ["Sites are numbered by element in the order of the structure's list, and are given only where an element's atoms differ by 0.05 e or more.", "A Bader charge is not an oxidation state: in a salt it's usually smaller, and in an alloy it also counts how the atoms share the space.", "Our own script averages the atoms' charges, and gives any maximum of the density on a bond between two like atoms of a non-metal or metalloid to those atoms.", "The remaining notes are on the crystal's structure and ground state.", "In a crystal of molecules, the gap in r²SCAN+rVV10 was typically 35 to 45% narrower than by G₀W₀ in our tests."], "values": {"mean_charges_e": {"C": 0.23, "H": 0.09, "O": -1.18, "S": 0.3, "F": -0.68}, "charges_of_unlike_sites_e": {"C1": 0.0, "C2": 1.22, "C3": -0.01, "C4": 0.06, "C5": -0.22, "C6": -0.01, "C7": -0.24, "C8": 1.02, "H1": 0.05, "H2": 0.08, "H3": 0.06, "H4": 0.16, "H5": 0.08}, "mean_basin_volumes_Å3": {"C": 9.1, "H": 6.0, "O": 18.8, "S": 25.6, "F": 15.8}}, "structure": {"cell": {"a": 20.753, "b": 7.914, "c": 9.672, "beta": 111.42}, "sites": [["C", "8f", 0.0328, 0.1192, 0.3028], ["C", "8f", 0.0354, 0.0703, 0.8154], ["C", "8f", 0.064, 0.4597, 0.172], ["C", "8f", 0.0875, 0.235, 0.3791], ["C", "8f", 0.1006, 0.388, 0.3222], ["C", "8f", 0.1393, 0.1941, 0.5176], ["C", "8f", 0.1899, 0.3157, 0.5672], ["C", "8f", 0.2506, 0.3103, 0.7012], ["H", "8f", 0.0083, 0.4702, 0.1457], ["H", "8f", 0.0708, 0.3751, 0.0891], ["H", "8f", 0.0838, 0.4161, 0.66], ["H", "8f", 0.1404, 0.0797, 0.58], ["H", "8f", 0.2472, 0.3007, 0.2276], ["O", "8f", 0.2033, 0.0837, 0.2649], ["S", "8f", 0.1747, 0.4803, 0.4412], ["F", "8f", 0.0327, 0.1359, 0.9437], ["F", "8f", 0.0882, 0.1509, 0.7922]], "relaxed_in": "r²SCAN+rVV10", "starting_structure": "a measured one from the Crystallography Open Database"}, "ground_state": {"method": "r²SCAN+rVV10", "program": "our DFT code", "energy_above_hull_meV_per_atom": 312, "magnetic_order": "none"}, "notes_on_the_results": {"notes": ["The basins leave out 3% of the cell, where the density is under 0.001 electrons per bohr³.", "The remaining notes are on the crystal's structure and ground state.", "Its volume ends 6% smaller than in the measured structure from which it began. The calculation leaves out thermal and zero-point expansion."]}, "run_times": {"this_property": ["Our DFT code, r²SCAN+rVV10 single point with Bader charges (68 atoms, 60 k-points): 29 s on 16 vCPUs (AMD EPYC)."]}}